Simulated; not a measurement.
{"material": "amorphous SiO₂/largely crystalline HfO₂ with an oxide layer of 50% Ca and 50% La, at 3.6×10¹⁴ cations/cm²", "family": "thinner and thicker dipole layers between amorphous silica and largely crystalline hafnia", "design": {"dopant": "Ca", "codopant": "La", "share": 50, "cations": 4}, "added_cations_1e14_per_cm2": {"Ca": 1.81, "La": 1.81}, "method": "Learned potentials made this structure. NEP89 quenched the two films, and PET-MAD relaxed them, and then, with every mass set to 25 u, melted the middle of the stack at 5000 K, held it at 3200 K for 4.5 ps, cooled it to 1400 K in 9 ps and then to 100 K, and relaxed it. r²SCAN at 500 eV (PAW, Γ point, dipole correction) then relaxed it for up to 12 steps, towards 0.12 eV/Å. Atoms tagged 0 stayed where the potentials put them, and those tagged 2 moved as one body. The undoped stacks' and crystalline oxides' values were calculated beforehand in the DFT code, with the same PAW files. A threshold shift is the vacuum step of a blank, which is the same stack with a layer of HfO₂, less this stack's. The blank's layer has as many cations as this one. What HSE06 adds to the blank is taken from a blank with eight. No cell was tested for whether bonds still join the silica to the hafnia.", "check_against_measurements": "At this dose the method failed its check. With La, Al and Y, mean shifts from the blank were 0.165 V off, where predicting no shift gives 0.166, though the three came out in the measured order. From the stack with no layer, which wasn't the check's zero, they were 0.05 V off. The measured values were interpolated or scaled from other doses, and the other elements and quantities are unchecked at this one. No measured shift was compared for Ca. Measured with La alone, in other stacks: −55 mV for each 10¹⁴/cm² (Suarez-Segovia et al., IEEE Electron Device Letters), and −0.35 V from a cap of unknown dose (Sato et al., VLSI Symposium 2008).", "limits": "There is no silicon channel, gate metal or fixed charge, and the layer was put at the interface by hand. The potentials have no explicit long-range electrostatics. PET-MAD's energies favour large dipoles more than r²SCAN's do, so it probably exaggerates differences between layers. The slab's free faces can set its gap. The melt's height is fixed by an assumed volume for each oxide, which the added thickness mostly repeats.", "note": "This is one small glass. Its step scatters from glass to glass by 0.6 to 1.2 V, depending on the layer, so only the mean of many is a prediction. A state's shares are as the DFT code divides it among the atoms, and another division would give other shares.", "zero_of_the_shifts": "The blank only adds HfO₂ to HfO₂, which should shift nothing, yet its vacuum step lies 0.21 ± 0.05 V from that of the stack with no layer, for an unknown cause. So the zero of these shifts is unsure by about that much, and those from the blank were mostly more negative than the measured ones.", "threshold_shift_of_all_cells_V": {"mean": -0.35, "standard_error": 0.078, "cells": 127, "mean_from_the_stack_with_no_layer": -0.136}, "r2SCAN": {"vacuum_step_hafnia_less_silica_eV": 0.341, "slab_gap_eV": 4.165, "highest_filled_state_shares": {"Si": 0.03, "O": 0.95, "Hf": 0.0, "Ca": 0.02, "La": 0.01}, "lowest_empty_state_shares": {"Si": 0.0, "O": 0.4, "Hf": 0.59, "Ca": 0.0, "La": 0.01}, "threshold_shift_V": -0.839, "largest_force_left_eV_per_angstrom": 0.094, "dopants": {"Ca": {"effective_coordination_number": 4.84, "oxygen_bond_angstrom": 2.334, "share_of_its_oxygens_on_Si": 1.0, "share_of_its_oxygens_on_Hf": 0.45}, "La": {"effective_coordination_number": 6.19, "oxygen_bond_angstrom": 2.488, "share_of_its_oxygens_on_Si": 0.83, "share_of_its_oxygens_on_Hf": 0.5}}, "Si_O_Si_bridges": 38, "oxygens_on_one_Si": 21, "O_O_bonds": 0}, "structure_from_the_learned_potentials": {"cell_angstrom": [10.5, 10.5, 29.0], "elements": "Si O O Si Si Si Si O O Si Si O Si O O O O O O Si O O Si O O O O Si O Si O Si O O O O O O Si O O O Si O Si O Si Si O Si O Si Si O O Si O O O O O O O Si O Si O O O O O O O O O O Hf O O O O O O Hf Hf O Hf Hf Hf Hf O Hf O O Hf Hf Hf O O O O O O Hf Hf O O O O O O O Hf O O Hf O O O O O Hf O Hf O O O O O O O Hf O Hf O Hf Hf O O O Hf O Hf Hf O O O Ca O O Ca La La", "tags": "111001111100101010001101100110101000101010111000011100101001101101110101111211211211111112111211211121221121112122111221211122121221121121112211111111111", "positions_angstrom": [[8.621, 9.987, 16.034], [3.413, 5.11, 10.482], [1.721, 7.074, 10.941], [3.596, 3.694, 6.86], [5.059, 10.08, 8.68], [6.073, 3.592, 12.55], [9.494, 4.644, 14.601], [8.328, 0.563, 11.816], [1.79, 9.278, 17.041], [0.251, 6.358, 11.055], [6.963, 6.134, 8.447], [6.933, 4.547, 8.738], [9.884, 0.572, 11.534], [4.485, 0.013, 5.469], [4.472, 3.496, 12.722], [4.47, 0.942, 7.984], [10.494, 2.146, 11.655], [0.477, 1.61, 8.127], [4.698, 9.013, 7.532], [1.615, 8.083, 7.319], [8.329, 5.72, 14.938], [10.179, 6.128, 9.561], [4.222, 6.594, 6.813], [8.823, 3.903, 10.558], [6.435, 3.132, 10.98], [10.227, 4.294, 7.469], [6.672, 10.283, 8.846], [3.09, 6.355, 11.442], [3.627, 0.927, 12.66], [5.058, 1.201, 6.466], [10.207, 10.435, 16.214], [3.952, 9.093, 6.068], [10.166, 0.038, 9.997], [4.401, 7.62, 5.532], [2.312, 8.982, 6.109], [0.42, 6.954, 7.246], [9.694, 3.471, 15.736], [8.428, 6.353, 7.745], [3.008, 3.778, 9.728], [5.656, 6.439, 7.555], [9.823, 7.195, 12.058], [4.059, 3.789, 8.407], [3.576, 10.493, 14.055], [5.131, 0.184, 14.506], [7.528, 3.403, 9.746], [4.502, 2.638, 6.016], [7.608, 0.792, 7.947], [0.862, 3.185, 7.944], [8.03, 2.126, 8.819], [5.606, 8.069, 10.672], [2.141, 3.124, 13.501], [9.903, 3.64, 11.743], [9.959, 5.845, 7.985], [2.048, 3.235, 6.844], [6.469, 8.725, 11.842], [10.395, 0.1, 8.38], [6.621, 7.146, 9.74], [1.39, 3.783, 9.37], [3.802, 5.15, 6.211], [4.74, 9.404, 10.093], [2.894, 5.972, 12.97], [8.996, 0.065, 7.518], [6.662, 1.457, 18.52], [3.212, 2.515, 12.43], [0.916, 9.347, 8.12], [0.873, 0.096, 17.596], [3.096, 2.548, 10.794], [4.417, 7.23, 11.303], [6.688, 1.162, 6.631], [0.478, 4.838, 11.646], [2.917, 7.122, 7.727], [6.474, 5.014, 13.189], [2.163, 0.286, 19.033], [1.286, 1.633, 17.072], [1.453, 8.036, 19.267], [6.926, 0.14, 23.531], [4.197, 7.732, 15.676], [6.398, 6.286, 17.335], [8.856, 5.916, 21.89], [8.73, 9.104, 14.681], [4.862, 9.293, 17.286], [10.12, 3.876, 21.149], [2.197, 0.392, 14.749], [1.307, 7.137, 17.42], [7.557, 3.306, 17.952], [4.48, 10.016, 19.813], [0.122, 3.916, 17.513], [5.112, 6.025, 18.912], [0.223, 2.265, 20.216], [5.454, 5.716, 22.4], [9.321, 7.373, 19.655], [5.754, 2.177, 20.447], [0.612, 5.606, 18.508], [3.766, 9.307, 22.358], [6.273, 9.942, 18.657], [0.066, 5.869, 20.551], [7.793, 7.494, 21.184], [4.009, 2.23, 19.393], [9.218, 3.785, 13.228], [3.742, 4.629, 18.594], [6.838, 4.717, 23.374], [1.939, 4.095, 16.456], [0.558, 7.417, 21.654], [5.686, 9.758, 22.34], [2.364, 5.046, 14.601], [6.956, 8.155, 19.349], [7.6, 2.582, 21.441], [6.311, 6.061, 20.612], [7.855, 9.183, 17.253], [3.958, 7.4, 20.086], [2.178, 2.379, 21.275], [9.961, 7.5, 16.804], [2.93, 0.451, 21.103], [6.252, 7.787, 22.51], [6.57, 2.352, 13.488], [6.274, 5.44, 15.26], [1.495, 3.278, 19.012], [6.572, 0.172, 20.723], [4.812, 4.003, 21.377], [3.552, 7.159, 17.594], [3.7, 6.448, 22.902], [3.068, 3.927, 20.422], [4.381, 2.174, 16.292], [8.3, 7.133, 17.844], [8.735, 9.173, 21.802], [10.079, 0.708, 21.246], [3.434, 8.849, 14.102], [9.091, 2.303, 23.48], [8.732, 5.033, 17.857], [2.027, 5.542, 20.868], [4.646, 1.194, 21.927], [3.056, 2.705, 17.584], [7.744, 0.852, 15.902], [8.368, 0.832, 22.361], [9.454, 2.636, 18.639], [10.428, 9.187, 20.48], [8.492, 3.959, 22.575], [6.276, 3.975, 19.172], [10.247, 10.286, 18.764], [6.026, 7.422, 14.894], [2.65, 7.575, 21.658], [1.645, 9.506, 21.406], [6.08, 1.736, 15.334], [3.271, 8.969, 18.657], [4.27, 5.576, 15.386], [6.704, 3.597, 16.138], [0.225, 10.348, 12.738], [0.498, 1.764, 14.546], [0.389, 5.424, 14.5], [2.132, 7.018, 15.504], [6.246, 0.473, 12.0], [7.887, 7.591, 13.2], [0.819, 8.856, 14.354]]}, "structure_after_r2SCAN": {"cell_angstrom": [10.5, 10.5, 29.0], "elements": "Si O O Si Si Si Si O O Si Si O Si O O O O O O Si O O Si O O O O Si O Si O Si O O O O O O Si O O O Si O Si O Si Si O Si O Si Si O O Si O O O O O O O Si O Si O O O O O O O O O O Hf O O O O O O Hf Hf O Hf Hf Hf Hf O Hf O O Hf Hf Hf O O O O O O Hf Hf O O O O O O O Hf O O Hf O O O O O Hf O Hf O O O O O O O Hf O Hf O Hf Hf O O O Hf O Hf Hf O O O Ca O O Ca La La", "tags": "111001111100101010001101100110101000101010111000011100101001101101110101111211211211111112111211211121221121112122111221211122121221121121112211111111111", "positions_angstrom": [[8.903, 9.558, 15.789], [3.502, 4.991, 10.482], [1.853, 6.998, 10.842], [3.596, 3.694, 6.86], [5.059, 10.08, 8.68], [6.135, 3.436, 12.465], [9.687, 4.339, 14.56], [8.442, 0.612, 11.823], [2.11, 8.906, 16.82], [0.377, 6.305, 11.021], [6.963, 6.134, 8.447], [6.933, 4.547, 8.738], [9.98, 0.541, 11.491], [4.485, 0.013, 5.469], [4.528, 3.34, 12.644], [4.47, 0.942, 7.984], [10.603, 2.101, 11.418], [0.477, 1.61, 8.127], [4.698, 9.013, 7.532], [1.615, 8.083, 7.319], [8.528, 5.426, 14.906], [10.191, 6.148, 9.563], [4.222, 6.594, 6.813], [8.836, 3.918, 10.538], [6.449, 3.012, 10.889], [10.227, 4.294, 7.469], [6.672, 10.283, 8.846], [3.196, 6.263, 11.393], [3.81, 0.718, 12.459], [5.058, 1.201, 6.466], [10.486, 9.998, 15.989], [3.952, 9.093, 6.068], [10.156, -0.047, 9.966], [4.401, 7.62, 5.532], [2.312, 8.982, 6.109], [0.42, 6.954, 7.246], [9.871, 3.084, 15.613], [8.428, 6.353, 7.745], [3.019, 3.704, 9.71], [5.656, 6.439, 7.555], [10.088, 7.168, 12.124], [4.059, 3.789, 8.407], [3.814, 10.198, 13.817], [5.391, -0.103, 14.196], [7.548, 3.397, 9.724], [4.502, 2.638, 6.016], [7.608, 0.792, 7.947], [0.862, 3.185, 7.944], [8.03, 2.126, 8.819], [5.668, 8.045, 10.655], [2.226, 2.842, 13.346], [9.988, 3.561, 11.645], [9.959, 5.845, 7.985], [2.048, 3.235, 6.844], [6.585, 8.645, 11.804], [10.395, 0.1, 8.38], [6.691, 7.141, 9.722], [1.39, 3.783, 9.37], [3.802, 5.15, 6.211], [4.782, 9.368, 10.092], [2.949, 5.849, 12.893], [8.996, 0.065, 7.518], [7.035, 1.013, 18.274], [3.327, 2.286, 12.293], [0.916, 9.347, 8.12], [1.145, -0.32, 17.355], [3.154, 2.403, 10.67], [4.52, 7.136, 11.249], [6.688, 1.162, 6.631], [0.548, 4.78, 11.587], [2.917, 7.122, 7.727], [6.626, 4.837, 13.062], [2.488, -0.064, 18.794], [1.515, 1.234, 16.864], [1.792, 7.644, 19.042], [7.294, -0.3, 23.309], [4.418, 7.441, 15.454], [6.69, 5.877, 17.163], [9.224, 5.477, 21.669], [9.011, 8.655, 14.45], [5.165, 8.914, 17.033], [10.488, 3.436, 20.928], [2.451, 0.056, 14.548], [1.595, 6.769, 17.2], [7.924, 2.88, 17.746], [4.816, 9.616, 19.568], [0.467, 3.516, 17.319], [5.414, 5.625, 18.719], [0.595, 1.823, 20.001], [5.822, 5.277, 22.179], [9.678, 6.938, 19.437], [6.126, 1.75, 20.217], [0.973, 5.203, 18.284], [4.134, 8.868, 22.137], [6.618, 9.514, 18.436], [0.43, 5.429, 20.336], [8.161, 7.055, 20.963], [4.365, 1.797, 19.195], [9.342, 3.62, 13.138], [4.109, 4.185, 18.384], [7.206, 4.278, 23.153], [2.274, 3.634, 16.248], [0.926, 6.978, 21.433], [6.054, 9.319, 22.119], [2.603, 4.698, 14.461], [7.311, 7.738, 19.129], [7.968, 2.143, 21.219], [6.652, 5.64, 20.379], [8.138, 8.772, 17.008], [4.298, 7.012, 19.853], [2.546, 1.94, 21.054], [10.26, 7.141, 16.613], [3.298, 0.012, 20.881], [6.62, 7.347, 22.289], [6.644, 2.195, 13.374], [6.482, 5.073, 15.207], [1.846, 2.881, 18.811], [6.94, -0.268, 20.502], [5.18, 3.564, 21.156], [3.855, 6.779, 17.367], [4.068, 6.008, 22.681], [3.433, 3.489, 20.221], [4.675, 1.681, 16.139], [8.628, 6.71, 17.633], [9.103, 8.734, 21.58], [10.447, 0.268, 21.024], [3.702, 8.554, 13.821], [9.459, 1.864, 23.258], [9.062, 4.641, 17.698], [2.395, 5.103, 20.646], [5.014, 0.754, 21.705], [3.35, 2.207, 17.422], [8.049, 0.43, 15.59], [8.736, 0.392, 22.14], [9.811, 2.229, 18.447], [10.789, 8.754, 20.27], [8.86, 3.519, 22.354], [6.664, 3.51, 18.99], [10.564, 9.846, 18.546], [6.254, 7.084, 14.767], [3.018, 7.136, 21.437], [2.013, 9.067, 21.185], [6.361, 1.361, 15.161], [3.589, 8.593, 18.412], [4.493, 5.23, 15.193], [6.952, 3.207, 15.983], [0.376, 10.315, 12.641], [0.717, 1.398, 14.464], [0.612, 5.071, 14.549], [2.393, 6.704, 15.303], [6.373, 0.372, 11.863], [7.922, 7.226, 13.041], [1.01, 8.475, 14.005]]}, "run_times": ["melt and quench of 2 cells with the learned potential PET-MAD, 64 runs (153 atoms): 2,078 to 5,791 s each on 4 vCPUs (AMD EPYC, Intel Xeon).", "r²SCAN relaxation, 127 runs (153 atoms): 92 to 796 s each on 16 vCPUs (AMD EPYC, Intel Xeon).", "HSE06 single point, 4 runs (153 atoms): 467 to 1,190 s each on 16 vCPUs (AMD EPYC, Intel Xeon)."]}